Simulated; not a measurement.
{"formula": "Ta2O5", "space_group": "C2", "property": "lattice thermal conductivity", "of": {"temperature_K": 300}, "method": {"name": "harmonic phonons by finite displacements in r²SCAN", "program": "Our DFT code for the forces and phonopy 4.13 for the interpolation, with our own scripts for the force constants and sums", "known_error": "In our tests of r²SCAN, 11 of 136 crystals with a measured structure had an imaginary mode, and in 7 crystals whose lowest mode was at 20i to 73i cm⁻¹, VASP's lay within 9 cm⁻¹ of it."}, "notes": ["Wavevectors q are in the reciprocal axes of the conventional cell.", "The values leave out spin–orbit coupling.", "The remaining notes are on the crystal's structure and ground state.", "The gap in r²SCAN is typically 20 to 30% too narrow, by our tests."], "caution": "Some of these results are doubtful; see the notes after them.", "structure": {"cell": {"a": 6.028, "b": 5.129, "c": 5.768, "beta": 118.21}, "sites": [["Ta", "4c", 0.1906, 0, 0.7938], ["O", "2a", 0, 0.7608, 0], ["O", "4c", 0.0751, 0.3295, 0.8522], ["O", "4c", 0.1751, 0.9763, 0.4597]], "relaxed_in": "r²SCAN", "starting_structure": "a calculated one from the Materials Project"}, "values": {"conductivity_W_per_m_K": null}, "ground_state": {"method": "r²SCAN", "program": "our DFT code", "energy_above_hull_meV_per_atom": 413, "magnetic_order": "none"}, "notes_on_the_results": {"notes": ["No conductivity was calculated, since the Boltzmann equation needs every phonon to be real.", "There are imaginary modes at 7 of the 9 wavevectors that were calculated. The lowest calculated mode is 147i cm⁻¹ at the zone-boundary point q = (1, 0, 0). It has 79% of its kinetic energy on O and 21% on Ta. O moves furthest. So the crystal would distort at 0 K, unless zero-point motion prevents it. Heat can make such a structure stable, which harmonic phonons can't show.", "The remaining notes are on the crystal's structure and ground state.", "The crystal lies 413 meV per atom above another structure of this formula, one built by analogy with a form of Nb₂O₅, in space group C2/c."]}, "run_times": {"this_property": ["Our DFT code, r²SCAN single point, 98 runs: from 9 s (7 atoms, 256 k-points) to 25 s (14 atoms, 128 k-points) on 4 vCPUs (AMD EPYC), summing to 30 min.", "Our DFT code, r²SCAN single point, 43 runs (28 atoms, 64 k-points): 10 to 19 s each on 16 vCPUs, summing to 11 min.", "Our DFT code, r²SCAN DFPT permittivity and Born charges with their ground state (7 atoms, 128 k-points, further k-points of its own for the field's response): 6 s on 16 vCPUs (AMD EPYC).", "phonopy, phonon spectrum and thermal properties from given force constants (7 atoms): 4 s on 4 vCPUs (Intel Xeon).", "phonopy, phonon density of states from given force constants (7 atoms): 3 s on 4 vCPUs (Intel Xeon).", "Together these used 5.1 vCPU-hours."]}}